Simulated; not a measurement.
{"fragment": "WO2Cl", "formula": "WO2Cl", "covered_by": "O*, 16 in the cell, or 12.9 a nm²", "face": "tetragonal WSi₂(112)", "about": "Part of a network of reactions for the thermal atomic layer deposition of WSi2 on itself. The slab was cut from the crystal at rev-vdW-DF2's lattice (a = 3.226, c = 7.858 Å), and is 8.4 Å thick, with its lowest 57% of atoms held and Si outermost. In rev-vdW-DF2 it had the lowest surface energy of 19 endings of 9 low-index faces that aren't polar, each in its smallest cell, at chemical potentials midway between those of the film's equilibria with its two neighbouring solids. In rev-vdW-DF2's tests of this slab with Cl, CO and an adatom, a finer k-mesh than the energies' moved an energy of adsorption by up to 0.005 eV (0.3%), a wider cell (where the site was the same) by 0.04 eV (2.4%), and more held layers by 0.09 eV (5.5%), where the percentages are of those energies' mean size. Its outer atoms shift off their symmetric places, in patterns that lie within 0.02 eV a cell of one another. The film is taken to be this form of the crystal, though it may grow in another, or be amorphous.", "method": "Plane-wave PAW DFT in our DFT code. rev-vdW-DF2 made the structures and vibrations, from starts that learned potentials proposed, and r²SCAN+rVV10, optB88-vdW and RPBE are single points on those structures. optB88-vdW is close kin to rev-vdW-DF2, so their agreement shows little. RPBE has no dispersion, so it binds large fragments too weakly, to the slab and to each other. A star marks what is adsorbed. Energies are electronic, with no zero-point energy unless they say so. PET-MAD ran with D3 dispersion. The slab is W24Si60, with its lowest 48 atoms held, in a cell of 1.24 nm² by 25 Å, with a dipole correction. Its k-mesh is 2×2 shifted for structures and 3×3 for energies, which are extrapolated from a Gaussian smearing of 0.2 eV. Each energy had a search for lower electronic states. rev-vdW-DF2's also tested for a magnet, and the other methods have spin only where it found one. In a bond or a structure the slab's atoms are marked (s) and the layer's (l), and z is from the slab's highest atom under the layer alone. Atoms count as bonded within 1.22 times the sum of their covalent radii plus 0.1 Å, and hollows of different stacking aren't told apart. Wavenumbers are with the slab held still, so by the reduced mass the stretch of a bond to one of its atoms is too low, by up to about half where that atom is much the lighter. The layer is held still too, so the stretch of a heavy atom's bond to one of its light atoms can be several times too low. The layer's copies are spectators, and whatever the equation names is added to them. Every structure has that same count, which stay whole on the slab but are arranged anew, and its energy is taken against the layer alone, as its own search arranged it, which needn't be the lowest way. What is added can squeeze the spectators into the rest of a small cell, which can cost more than on a wide face at this coverage. Only a metal atom that is added, bare or in a complex, may bond to spectators, and not if one of its ligands is their like. Any other bond to one counts as another species, and so as another step. Whether such a layer would form, or last at a process's temperature, isn't tested here.", "the_layer_alone_in_rev-vdW-DF2": {"copies_by_their_bonds": {"O to 2 Si": 12, "O to 2 Si and 1 W": 3, "O to 1 Si and 1 W": 1}, "copies_under_a_slab_atom": 3, "it_rebuilds_the_face": "It moves atoms of the slab by up to about 1.7 Å."}, "known_errors": ["Against 9 binding energies of H, O and small molecules on Ru, Rh and Ir, derived from measurements, the mean absolute error was 0.33 eV (29% of the mean size) in rev-vdW-DF2, 0.49 (43%) in r²SCAN+rVV10, 0.33 (29%) in optB88-vdW and 0.29 (25%) in RPBE. In rev-vdW-DF2, all of them were too strong. RPBE's error is mostly that of NH₃ and two alkanes, which it binds too weakly or not at all. In rev-vdW-DF2, 7 differences between them of over 0.2 eV (0.61 on average) were 25% off, and 100% had the right sign. So rev-vdW-DF2 missed our pass mark (0.2 eV and 25%, with differences under 50% off and 85% right in sign). Trends between faces are barely tested. No measured case had a halogen, a precursor or a large ligand, or was on Mo or a compound.", "In all 26 whole reactions that were checked against tabulated enthalpies (of metal halides, carbonyls and RuO₄), all four methods put the way from the gaseous precursor to the film too far uphill, by a mean 1.6 to 1.9 eV a molecule (47% to 57% of the mean size). Their spread doesn't show this error, and how it's shared among the steps is unknown.", "That check is of clean faces. Among spectators only two values were checked, water's binding among O on Ru and CO's barrier to burning among O on Rh (with 0.44 of a layer, against the measured 0.5), and the mean absolute error was 0.18 eV (20% of the mean size) in rev-vdW-DF2, 0.33 (37%) in r²SCAN+rVV10, 0.18 (21%) in optB88-vdW and 0.27 (30%) in RPBE. These are too few for a pass.", "A lower arrangement may exist. A fragment that is no step's reactant has seldom had such a start.", "Of 161 random states and tops on covered faces, a search twice as long from another seed found one lower by over 0.1 eV for 29 (18%), by 1.12 eV at most, and only a higher one for 25. It found one for 1 of the 2 that had none.", "In 14 random cases with no spin in the narrower cells, VASP's r²SCAN+rVV10 gave the saddles' heights over their two ends within 0.008 eV of this program's on average (1.0% of their mean size), and 0.04 eV at worst."], "search": "The learned potential PET-MAD relaxed 124 starts, and then 96 changes to the lowest. Some were set aside, as it bonded to a spectator (52 starts); one of the slab's atoms left its site (11 starts); two spectators came within bonding distance (2 starts); it broke up (1 start). Another learned potential relaxed the lowest again. DFT relaxed 3 of the proposed structures.", "reaction": "WO2Cl(g) → WO2Cl*", "its_energy_eV": {"covered": {"rev-vdW-DF2": -3.29, "r²SCAN+rVV10": -4.02, "optB88-vdW": -3.2, "RPBE": -1.5, "range": "2.52 eV, 84% of their mean size (0.82 eV without RPBE)", "signs": "agree"}, "clean": {"rev-vdW-DF2": -4.8, "r²SCAN+rVV10": -5.24, "optB88-vdW": -4.72, "RPBE": -3.55}}, "rise_from_the_clean_face_eV": {"rev-vdW-DF2": 1.51, "r²SCAN+rVV10": 1.22, "optB88-vdW": 1.52, "RPBE": 2.05, "range": "0.83 eV, 53% of their mean size (0.30 eV without RPBE)", "signs": "agree"}, "in_rev-vdW-DF2": {"bonded": "W to 5 Si and 2 W; O to 1 Si; O to 1 Si and 1 W", "bonded_on_the_clean_face": "W to 5 Si and 2 W; O to 1 Si (×2)", "bonds_to_the_slab_Å": {"W1–Si(s)": [2.49, 2.58, 2.7, 2.85, 3.0], "W1–W(s)": [3.25, 3.4], "O3–Si(s)": [1.69], "O4–Si(s)": [1.66], "O4–W(s)": [2.24]}, "own_bonds_Å": {"W1–Cl2": 2.31, "W1–O3": 1.87, "W1–O4": 2.08}, "bader_charge_e": -1.79, "bader_charges_e": {"W1": 1.34, "Cl2": -0.45, "O3": -1.26, "O4": -1.42}, "work_function_eV": {"the_layer_alone": 5.9, "with_it": 6.08}, "to_the_nearest_spectators_Å": ["O3–O(l) 2.62", "O3–O(l) 2.64", "O4–O(l) 2.76"], "structure_Å": "W1 0.00 0.00 0.22; Cl2 0.11 0.99 2.30; O3 0.54 -1.63 0.96; O4 -1.50 1.43 -0.02; Si(s) -0.02 0.16 -2.47; W(s) 2.32 -0.63 -1.96; W(s) -0.90 2.53 -1.88; Si(s) 2.03 1.29 -0.41; Si(s) -1.55 -1.40 -1.30; Si(s) 1.63 -2.31 -0.13; Si(s) -2.91 0.59 -0.19; O(l) 2.99 -2.51 0.77; O(l) 0.91 -3.83 -0.46; O(l) -3.95 0.79 1.06"}, "doubts": ["Some of these results are doubtful; see the notes after them."], "notes_on_the_results": {"doubts": ["WO2Cl*, with the layer, moves an atom of the slab by about 1.96 Å, so it doesn't simply lie on the face as that was cut."]}, "run_times": ["a search for a fragment's layers with the learned potential PET-MAD (113 atoms): 4,256 s on 16 vCPUs (AMD EPYC).", "anneals by molecular dynamics, and relaxations with a learned potential, and not DFT (100 atoms): 118 s on one shared H100.", "relaxations with a learned potential, and not DFT, 2 runs (100 to 104 atoms): 1 to 2 s each on one shared H100.", "rev-vdW-DF2 relaxation of a slab in our DFT code, 6 runs (100 to 104 atoms): 112 to 388 s each on 16 vCPUs (AMD EPYC, Intel Xeon).", "rev-vdW-DF2 single point on a slab in our DFT code, with a search for lower electronic states, 3 runs (100 to 104 atoms): 46 to 507 s each on 16 vCPUs (AMD EPYC, Intel Xeon).", "a search for a fragment's poses with the learned potential PET-MAD (88 atoms): 747 s on 16 vCPUs (AMD EPYC).", "a search for a fragment's poses among spectators with the learned potential PET-MAD (104 atoms): 1,494 s on 16 vCPUs (Intel Xeon).", "r²SCAN+rVV10 single point on a slab in our DFT code, with a search for lower electronic states, 2 runs (100 to 104 atoms): 130 to 146 s each on 16 vCPUs (AMD EPYC).", "optB88-vdW single point on a slab in our DFT code, with a search for lower electronic states, 2 runs (100 to 104 atoms): 60 to 119 s each on 16 vCPUs (AMD EPYC, Intel Xeon).", "RPBE single point on a slab in our DFT code, with a search for lower electronic states, 2 runs (100 to 104 atoms): 29 to 41 s each on 16 vCPUs (AMD EPYC).", "rev-vdW-DF2 force constants of an adsorbate by finite differences in our DFT code (104 atoms): 330 s on 16 vCPUs (AMD EPYC)."]}